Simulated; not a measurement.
{"property": "capture of carriers at a defect's level", "host": "monoclinic HfO₂", "formula": "HfO2", "space_group": "P2_1/c", "defect": "C on a site of O next to F on a site of O", "symbol": "C_O–F_O", "level": "(+2/+1)", "lies_on": "site 1 of O's 2 kinds (4 Hf at a mean 2.20 Å in the crystal) and site 2 of O's 2 kinds (3 Hf at a mean 2.08 Å in the crystal)", "method": "Every value is calculated by DFT, and not measured, in our plane-wave PAW DFT code. Each is under its method's name: the screened hybrid HSE06; DD-r²SCAN, which is r²SCAN with a share of 1/ε∞ = 0.22 of unscreened exact exchange; the middle-range hybrid HISS; or plain r²SCAN, whose gap is too narrow. The cell has 144 sites, on r²SCAN's lattice, with one mean-value k-point and smooth cutoffs centred on 510 eV (HSE06 and HISS) and 570 eV (DD-r²SCAN and r²SCAN). Each charge's start came from a search of many sites, shapes and spins in r²SCAN and HSE06, on an earlier build. HSE06 relaxed those starts. To find two states that a downhill path joins, one charge's structure is then given the other charge and relaxed. Each method relaxed both states at those spins, and followed each along the line through the minima, with closed shells kept unpolarised. Lower electronic states were searched for at both minima's structures, and not at the other points. The points take a looser SCF tolerance than the default, which moved a test's energy by under 0.2 meV. Where the carrier leaves its orbital on the defect, the difference of the two curves is extended as a straight line. Levels have Kumagai and Oba's correction (Phys. Rev. B 89, 195205), and count from that method's own band edges. The ions beyond the cell are added, as a second vibration that a point charge displaces, to the relaxation energies, Huang–Rhys factors, light, barriers and cross-sections. Cross-sections follow Alkauskas, Yan and Van de Walle (Phys. Rev. B 90, 075202), on each method's anharmonic curves. All take HSE06's electron–phonon coupling with the bands within 26 meV of the edge, uncorrected for the cell's charge, and a point charge's Sommerfeld factor at HSE06's harmonic mean mass. That analysis is by our own code. There is no spin–orbit coupling, dispersion term, vibrational entropy or narrowing of the gap by vibrations.", "lab_check": {"result": "This kind missed most of the marks that were set before it was compared with measurements. Only its levels passed. The figures are HSE06's, mostly for Si, Ge and GaN, and no gate oxide or silicon nitride was checked.", "levels": "Passed in HSE06 and DD-r²SCAN, and missed in the other two. 55 of 57 were found, and missed by 0.13 eV on average (10% of the gap), and by up to 0.67. DD-r²SCAN's missed by 0.13, HISS's by 0.18 and r²SCAN's by 0.28. Differences within a host missed by 0.14 eV, which is 90% of their mean size, though those over 0.2 eV had the right sign in 93% of pairs. The only three in oxides (Ga₂O₃ and ZnO) were all about 0.4 eV too shallow (34 to 71% of their depth). HSE06's gaps of GaN and AlN are 8% too narrow, and the other hybrids' 5 to 16% too wide. Oxides' gaps may be further off.", "relaxation_energies": "Missed. 20 were too large by 0.17 eV on average (53% of the measured mean), as an offset and not a factor, and the other hybrids' were larger still. In GaN about 0.07 eV of that comes from how the measured ones are defined. Changes within a host were good to 28%, and those over 0.1 eV had the right sign in 96% of pairs. Ten phonon energies were 37% too low, largely as they leave out the ions beyond the cell.", "light": "Missed. All 16 energies were too low, by 0.45 eV on average (17%; DD-r²SCAN's missed by 12% and HISS's by 11%) and by up to 1.3 in ZnO, though changes over 0.2 eV within a host all had the right sign. Ten widths in GaN were within 11% on average, but their order was unreliable.", "cross_sections": "Missed badly. 30 of 44 got a value. The 16 that release under three times their relaxation energy were off by a median factor of 10, and by up to 10⁵. The other 14 were off by a median factor of about 6,000, and by up to 10¹⁰ or more, nearly all too low, as were all 7 at attractive centres.", "barriers": "Missed. The cross-sections' own had a value for only 11, which missed by 0.02 eV on average, or as much as their size. Of the 16 classical barriers on the curves, 8 were under 0.1 eV, and the rest were 0.12 to 2.3 eV. So a high barrier or a small cross-section here doesn't show that the real capture is slow."}, "known_error": "A random sample, of 69 levels of 25 defects, was repeated in HSE06 in a cell about twice as large, at one k-point. In gaps over 2 eV the levels moved by 0.3% of the gap on average, the relaxation energies by 1.5% of their mean and the barriers by 5% of theirs. In narrower gaps those were 1.3%, 7% and 27%, the last mostly in a few cases. Cross-sections typically moved under twofold, but at worst by over 10⁵ (in Ge). By the later, fuller set of those repeats, about one in nine distances between the minima, and one in seven Huang–Rhys factors, moved by 10% or more. Searching 26 crossings in all coordinates changed their barriers by about 20% of their mean, and lowered 5 by over 0.1 eV. In a small cell, VASP's HSE06 repeated 172 sums of the two relaxation energies to 0.3% of their mean in the wider gaps, and to 0.5% in the narrower. In one more it ended in another electronic state, and was 55% higher. A barrier that rests on an extended curve is rough. Searching 61 defects again, with three times the random moves, found a lower state at 7 of their 183 stable charges (4%).", "definitions": "Q is the mass-weighted distance along the straight line from the higher charge's minimum (x = 0) to the lower's (x = 1). A charge's relaxation energy is its energy at the other's structure above its own minimum. Its phonon energy is from the cell's curvature along Q about that minimum, and its Huang–Rhys factor counts the phonons in its relaxation. A barrier on the curves is the least classical energy at which the two states meet, with the carrier at its band's edge. Tunnelling or a crossing off the line can make a real activation energy far lower, and a repulsive centre's field adds to it. Marcus's is (released − λ)²/4λ, for the mean relaxation energy λ, where the two are within twofold. A capture is inverted if it releases more than the final charge's relaxation energy. Light's energies are vertical ones, between the level and that band's edge. They're given where they lie in the gap and both charges keep the carrier on the defect, and don't show that it glows. A width is at half height, for a Gaussian. It takes one vibration along the line for all those in the cell, and so is narrower than they would give wherever soft and stiff ones both take part. A cross-section is for direct capture by many phonons alone, into one final structure, and is the coefficient over √(3kT/m), with the density-of-states mass. It leaves out capture through excited or hydrogen-like states, other vibrations, Auger capture and light, so a real one can be far larger. The carrier is taken to be in its band, though many oxides trap holes by themselves. A host's atom between the sites, with an empty site beside it, has sometimes just swung aside by about 1 Å, with its bonds whole. A small v is a vacancy.", "notes_with_values_in_HSE06_unless_they_name_another_method": ["In this host HSE06 traps a hole with no defect, about 0.11 eV from its band's edge. So a defect binds one only by as much as its level is deeper than that.", "Some of these results are doubtful; see the notes after them."], "band_gap_eV": {"HSE06": 5.72, "DD-r²SCAN": 6.58, "HISS": 6.58, "r²SCAN": 4.59}, "level_above_valence_band_eV": {"HSE06": 2.51, "DD-r²SCAN": 3.02, "HISS": 3.14, "r²SCAN": 1.77}, "distance_between_the_minima_u½Å": {"HSE06": 3.2, "DD-r²SCAN": 3.16, "HISS": 3.06, "r²SCAN": 3.17}, "longest_move_of_an_atom_Å": {"HSE06": 0.29, "DD-r²SCAN": 0.27, "HISS": 0.24, "r²SCAN": 0.28}, "part_of_each_relaxation_energy_from_ions_beyond_the_cell_eV": 0.28, "states": [{"charge": 2, "net_spin_μB": 1, "structure_in_HSE06": "One C lies 0.48 Å from a 4-fold site of O, with 1 O at 1.42 Å and 4 Hf at 2.16 to 2.43 Å. One F lies on a 3-fold site of O, with 3 Hf at 2.14 to 2.30 Å and 6 O at 2.45 to 2.76 Å. Those two atoms are 3.29 Å apart. Of the host's other atoms, these have drawn apart: Hf–O from 2.05 to 2.78 Å.", "relaxation_energy_eV": {"HSE06": 1.22, "DD-r²SCAN": 1.25, "HISS": 1.29, "r²SCAN": 1.15}, "phonon_energy_meV": {"HSE06": 28, "DD-r²SCAN": 29, "HISS": 30, "r²SCAN": 27}, "Huang_Rhys_factor": {"HSE06": 37.0, "DD-r²SCAN": 37.0, "HISS": 37.0, "r²SCAN": 35.0}}, {"charge": 1, "net_spin_μB": 0, "structure_in_HSE06": "One C lies 0.30 Å from a 4-fold site of O, with 1 O at 1.55 Å and 4 Hf at 2.13 to 2.25 Å. One F lies on a 3-fold site of O, with 3 Hf at 2.13 to 2.34 Å and 5 O at 2.47 to 2.75 Å. Those two atoms are 3.19 Å apart. Of the host's other atoms, these have drawn together: Hf–O from 3.57 to 2.66 Å. Of the host's other atoms, these have drawn apart: Hf–O from 2.05 to 2.84 Å.", "relaxation_energy_eV": {"HSE06": 1.21, "DD-r²SCAN": 1.24, "HISS": 1.27, "r²SCAN": 1.15}, "phonon_energy_meV": {"HSE06": 28, "DD-r²SCAN": 29, "HISS": 30, "r²SCAN": 28}, "Huang_Rhys_factor": {"HSE06": 36.0, "DD-r²SCAN": 37.0, "HISS": 36.0, "r²SCAN": 35.0}}], "electron_capture": {"reaction": "C_O–F_O(+2) + e⁻ → C_O–F_O(+1)", "centre": "attractive", "energy_released_eV": {"HSE06": 3.21, "DD-r²SCAN": 3.56, "HISS": 3.43, "r²SCAN": 2.82}, "Marcus's_barrier_eV": {"HSE06": 0.82, "DD-r²SCAN": 1.08, "HISS": 0.91, "r²SCAN": 0.61}, "emitted_light_eV": {"HSE06": 2.0, "DD-r²SCAN": 2.32, "HISS": 2.16, "r²SCAN": 1.66}, "its_width_at_0_K_eV": {"HSE06": 0.51, "DD-r²SCAN": 0.52, "HISS": 0.54, "r²SCAN": 0.5}, "absorbed_light_that_frees_the_carrier_eV": {"HSE06": 4.43, "DD-r²SCAN": 4.81, "HISS": 4.72, "r²SCAN": 3.96}, "doubts_on_the_cross_section": "With the coupling at C_O–F_O(+2) instead, HSE06 gives 1e-22 cm². An attractive centre often captures much faster through its hydrogen-like states.", "direct_multiphonon_cross_section_at_300_K_cm²": {"HSE06": 1.1e-21, "DD-r²SCAN": 4.2e-24, "HISS": 1.7e-22, "r²SCAN": 1.9e-19}, "its_range_among_the_hybrids_in_decades": 2.4, "in_HSE06": {"coupling_eV_per_u½Å": 0.038, "coupling_taken_at": "C_O–F_O(+1)", "Sommerfeld_factor_at_300_K": 21.0, "coefficient_at_300_K_cm³_per_s": 1e-14, "cross_section_cm²": {"150 K": 5.3e-23, "450 K": 2.3e-20}, "its_activation_energy_near_300_K_eV": 0.17}}, "hole_capture": {"reaction": "C_O–F_O(+1) + h⁺ → C_O–F_O(+2)", "centre": "repulsive", "energy_released_eV": {"HSE06": 2.51, "DD-r²SCAN": 3.02, "HISS": 3.14, "r²SCAN": 1.77}, "Marcus's_barrier_eV": {"HSE06": 0.35, "DD-r²SCAN": 0.63, "HISS": 0.68, "r²SCAN": 0.08}, "emitted_light_eV": {"HSE06": 1.29, "DD-r²SCAN": 1.77, "HISS": 1.86, "r²SCAN": 0.62}, "its_width_at_0_K_eV": {"HSE06": 0.52, "DD-r²SCAN": 0.53, "HISS": 0.54}, "absorbed_light_that_frees_the_carrier_eV": {"HSE06": 3.72, "DD-r²SCAN": 4.26, "HISS": 4.42, "r²SCAN": 2.92}, "direct_multiphonon_cross_section_at_300_K_cm²": {"HSE06": 4.9e-22, "DD-r²SCAN": "under 1e-24", "HISS": "under 1e-24", "r²SCAN": 3.8e-19}, "in_HSE06": {"coupling_eV_per_u½Å": 0.0088, "coupling_taken_at": "C_O–F_O(+2)", "Sommerfeld_factor_at_300_K": 0.0014, "coefficient_at_300_K_cm³_per_s": 3.2e-15, "cross_section_cm²": {"150 K": 8.9e-24, "450 K": 6.9e-21}, "its_activation_energy_near_300_K_eV": 0.17}}, "agreement_between_methods": {"the_level_lies": {"in the gap's lower half": "HSE06, DD-r²SCAN, HISS and r²SCAN"}, "the_lower_barrier_on_the_curves_is": {"the hole's": "HSE06, DD-r²SCAN, HISS and r²SCAN"}, "the_electron's_capture_is": {"inverted": "HSE06, DD-r²SCAN, HISS and r²SCAN"}, "the_hole's_capture_is": {"inverted": "HSE06, DD-r²SCAN, HISS and r²SCAN"}, "range_of_λ_among_the_hybrids_as_percent_of_its_mean": 5}, "atoms_in_HSE06": {"orbital_that_takes_the_carrier": "By Löwdin's projections at x = 0.5 and one k-point, which can make like atoms differ, it has 48% on C1 (mostly p), 14% on O1 (mostly p), 10% on Hf5 (mostly d) and 6% on Hf6 (mostly d), and 1% on the half of the atoms that is furthest from the defect.", "bonds_and_near_distances_that_change_most_Å_from_+2_to_+1": ["Hf5–O1 3.018 → 2.662", "Hf6–C1 2.428 → 2.248", "Hf5–C1 2.403 → 2.235", "C1–O1 1.422 → 1.550", "Hf5–O7 2.016 → 2.108", "Hf6–O8 2.108 → 2.184"], "columns": "atom | place at x = 0, in Å from the defect's middle | move to x = 1, in Å | moments at x = 0 and 1, in μB | Bader charges likewise", "nearest_atoms": ["C1 | -1.16 1.08 -0.43 | 0.17 0.01 0.04 | 0.47 0.00 | -0.66 -1.16", "F1 | 1.16 -1.08 0.43 | 0.01 -0.02 0.01 | 0.00 0.00 | -0.81 -0.81", "O1 | -2.40 0.74 -1.01 | 0.19 -0.18 -0.14 | 0.18 0.00 | -1.20 -1.18", "Hf1 | 2.92 0.09 0.70 | -0.01 0.00 -0.01 | 0.00 0.00 | 2.79 2.78", "Hf2 | -2.35 -0.08 0.95 | 0.07 0.05 -0.07 | 0.03 0.00 | 2.65 2.63", "Hf3 | -0.12 -2.69 1.18 | 0.00 -0.01 0.00 | 0.00 0.00 | 2.79 2.79", "Hf4 | -1.75 2.40 -2.12 | 0.00 -0.02 0.09 | 0.02 0.00 | 2.68 2.67", "Hf5 | 0.33 -0.39 -1.60 | -0.08 0.05 0.03 | 0.11 0.00 | 2.73 2.70", "Hf6 | -0.09 2.62 1.12 | -0.04 -0.04 -0.06 | 0.06 0.00 | 2.74 2.71", "O2 | -1.07 -1.58 -0.45 | 0.01 -0.08 0.01 | 0.02 0.00 | -1.40 -1.40", "O3 | 2.03 0.69 -1.16 | 0.02 -0.02 -0.02 | 0.00 0.00 | -1.37 -1.37", "O4 | -1.17 3.73 -0.55 | -0.01 0.07 -0.01 | 0.03 0.00 | -1.40 -1.40", "O5 | 0.72 -1.88 2.97 | 0.00 -0.01 0.01 | 0.00 0.00 | -1.36 -1.36", "O6 | -0.24 1.07 -3.00 | 0.01 0.02 -0.02 | 0.00 0.00 | -1.40 -1.40", "O7 | 1.53 -1.90 -2.18 | -0.01 -0.01 0.01 | 0.02 0.00 | -1.35 -1.36", "O8 | 0.67 3.28 2.98 | -0.01 -0.01 0.01 | 0.01 0.00 | -1.35 -1.35"]}, "curves_in_HSE06": {"columns": "x | Q in u½Å | the cell's energy in eV above its own minimum, of C_O–F_O(+2) | of C_O–F_O(+1). Brackets mark a point that the curve leaves out, as one charge's electrons are changing their state there or before it, and a dash one that wasn't obtained.", "points": ["-1.73 | -5.53 | 2.577 | (5.853)", "-1.24 | -3.99 | 1.387 | 4.232", "-0.81 | -2.58 | 0.594 | 2.856", "-0.39 | -1.24 | 0.138 | 1.738", "0.00 | 0.00 | 0.000 | 0.926", "0.25 | 0.80 | 0.059 | 0.529", "0.50 | 1.60 | 0.235 | 0.238", "0.75 | 2.40 | 0.528 | 0.061", "1.00 | 3.20 | 0.937 | 0.000", "1.38 | 4.43 | 1.784 | 0.148", "1.77 | 5.65 | 2.889 | 0.615", "2.14 | 6.85 | (4.078) | 1.421", "2.51 | 8.04 | – | 2.628"]}, "host_crystal": {"primitive_cell_Å": ["5.1136 0.0000 -0.0068", "0.0000 5.1816 0.0000", "-0.8647 0.0000 5.2237"], "supercell_matrix": [[-1, 2, -1], [1, 2, 1], [2, -1, -1]], "nearest_image_Å": 12.4, "means_over_directions_in_r²SCAN": {"optical_permittivity": 4.55, "static_permittivity": 17.6, "mean_longitudinal_optical_phonon_meV": 83}, "masses_of_one_band_and_valley_in_HSE06": {"electron": {"density_of_states": 1.6, "harmonic_mean": 1.3}, "hole": {"density_of_states": 3.1, "harmonic_mean": 2.7}}}, "notes_on_the_results": {"notes_with_values_in_HSE06_unless_they_name_another_method": ["This C_O–F_O(+2) lies 0.43 eV above the lowest that was found at that charge, which lies on site 2 of O's 2 kinds (3 Hf at a mean 2.08 Å in the crystal) and site 2 of O's 2 kinds (3 Hf at a mean 2.08 Å in the crystal). The level between the two charges' lowest states, which needs a change of site, is at 2.94 eV from the valence band's edge.", "C_O–F_O(+1) is never the lowest charge (a negative U), by at least 0.20 eV: +2 and -1 are equal at 2.75 eV from the valence band's edge, though their lowest states and its own aren't all on one kind of site.", "In r²SCAN the search's lowest C_O–F_O(+1) had a net spin of 2 μB, but that method's values here are at HSE06's spin."]}, "run_times": ["HSE06 relaxation and search for lower electronic states in our DFT code, 4 runs (144 atoms): 33 to 37 s each on one H100.", "HSE06 in our DFT code: both charges' relaxations, the points of both curves, and the searches for lower electronic states (144 atoms): 236 s on one H100.", "HSE06 relaxation of the perfect supercell, and band edges in the primitive cell, in our DFT code (144 atoms): 19 s on one H200.", "HSE06 electron–phonon couplings with the band edges in our DFT code (144 atoms): 167 s on one H100.", "DD-r²SCAN in our DFT code: both charges' relaxations, the points of both curves, and the searches for lower electronic states (144 atoms): 356 s on one H100.", "DD-r²SCAN relaxation of the perfect supercell, and band edges in the primitive cell, in our DFT code (144 atoms): 26 s on one H200.", "HISS in our DFT code: both charges' relaxations, the points of both curves, and the searches for lower electronic states (144 atoms): 337 s on one H100.", "HISS relaxation of the perfect supercell, and band edges in the primitive cell, in our DFT code (144 atoms): 49 s on one H200.", "r²SCAN in our DFT code: both charges' relaxations, the points of both curves, and the searches for lower electronic states (144 atoms): 1,372 s on 32 vCPUs (AMD EPYC 9755).", "r²SCAN relaxation of the perfect supercell, and band edges in the primitive cell, in our DFT code (144 atoms): 21 s on 32 vCPUs (AMD EPYC)."]}